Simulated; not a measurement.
{"title": "Selective deposition: HfCl₄ [hafnium tetrachloride] on a layer of the inhibitor aniline on bare Cu(110)", "layer": {"each_molecule_binds_by": "aniline → C₆H₆N* + ½ H₂", "molecules_in_the_full_cell": 4, "molecules_per_nm2": 3.7, "note": "The layer is taken as given here, whether or not it would form and last at a process's temperature."}, "notation": "A star marks what is bound to the surface, and an inhibitor's group is written as its formula in square brackets.", "series": [{"series": "Selective deposition: HfCl₄ [hafnium tetrachloride] on a layer of aniline on each surface", "what_changes": "the surface"}, {"series": "Selective deposition: each precursor on a layer of aniline on bare Cu(110)", "what_changes": "the precursor"}, {"series": "Selective deposition: HfCl₄ [hafnium tetrachloride] on a layer of each inhibitor on bare Cu(110)", "what_changes": "the inhibitor"}], "method": {"slab": "The slab was cut from the bulk crystal, with 6 atomic layers. The lowest 2 are held at the bulk's places. Learned potentials proposed the layer's packing. For this record DFT relaxed all but the 24 held atoms of the slab's 124 (Cu₇₂C₂₄H₂₄N₄), in a periodic cell of 10.07 by 10.68 Å at 90° (1.08 nm²) that is 27.5 Å high. Those atoms and that height are the full layer's.", "dft": "Plane-wave PAW DFT, with a cutoff of 510 eV (around which the plane waves fade out), a 2×2 mesh of k-points shifted from Γ by 0.5 and 0.5 of a step, Gaussian smearing of 0.2 eV and a dipole correction. Each gas is one molecule in a box, at the same cutoff. Structures were converged on r²SCAN+rVV10's own forces, to 0.05 eV/Å, or at worst 0.1, unless a doubt says otherwise, by our optimiser, in which a learned potential only chooses the next point. Each energy is then a single point with a search for lower electronic states, magnetic ones included. The values in optB88-vdW and rev-vdW-DF2 are such single points on r²SCAN+rVV10's structures, and not those methods' own minima or saddles.", "search": "The structures were proposed by the potential PET-MAD (PET-MAD-S 1.6, learned from r²SCAN without spin), with D3(BJ) added. For binding, the whole precursor was dropped on the layer from up to 32 starts, and the lowest were briefly annealed with the layer. A reaction's own start counts as bound too, unless the potential's way in to it has a hump that would hinder it. A lower start behind such a hump is noted, or listed as a reaction if it binds by over 1.8 eV. Each search's energies count from the lowest, in DFT, of a few forms of the layer alone, among them any lower one that it had itself made. These reactions were searched, unless a note says otherwise: the sort that is fastest on the clean face and up to two others, at the roomiest places that the layer leaves, and the likeliest of a few sorts of attack on the inhibitor. For each, the precursor was lowered into the layer from up to 32 starts, held with its bonds half made, and annealed. The lowest structures were climbed to saddles, or scanned along those bonds. Where the top was low, the precursor was also drawn back out by stages, to look for a higher point on its way in. DFT then converged the best path's top and its products, but didn't follow the path between them. A saddle has a negative curvature in DFT along the reacting bonds, and may have soft unstable motions besides. Where none was reached, the top is a structure that springs held, without the springs' energy, which can lie above or below the true saddle. Where the way in has a top too, the values are for the one whose free energy at 500 K is estimated to be higher, and each rate takes whichever is higher by its own method and temperature. A second learned potential also annealed some of the best structures, and its structure is used where DFT found that clearly lower. A lower pose or path, or another reaction altogether, may exist.", "states": "All of these are r²SCAN+rVV10's, unless a key names another method. An atom's number is its place in the cell, and a bonded neighbour is any atom within about 1.3 times the sum of the covalent radii, which at a saddle can be a mere contact. Energies count from the surface before the step, with any arriving gas far away. The dipole is the whole cell's, and is positive where its positive end is on top. The room above a site is the mean distance to the inhibitors' nearest heavy atom from points 1.5, 3 and 4.5 Å above it, each counted up to 6 Å. Positions are those of the precursor and the atoms that hold it, with the vacuum along +z.", "rates": "Rates are by transition-state theory, from each named method's energies on r²SCAN+rVV10's structures, with a value for each temperature. The spread is the range of the methods' logarithms. rev-vdW-DF2 and optB88-vdW are close kin, so their agreement shows little. Gases are ideal, with their translation, rigid rotation, symmetry number and spin. Vibrations from the clean face are r²SCAN+rVV10's harmonic ones for the same sort of state without the inhibitor, so they leave out any entropy that crowding takes. Estimated vibrations come from a rule of ours, which turns a gas's rigid motions into soft vibrations and is fitted to calculated ones, so their prefactors are only typical ones. On 919 calculated states, most of them outside that fit, it misses the free energy's thermal part by 12% on average (about 13-fold in a rate at 280 °C), and by far more with bulky ligands, so it's shifted to match a like calculated state where there is one. Every site is taken to cover 0.2 nm², to match the calculated one, to ignore its neighbours and to trap each molecule that strikes it while it's empty. Desorption follows from that by detailed balance. “At once” marks a constant over kT/h, about 10¹³ s⁻¹, where this theory fails and no spread is given. A reaction's rate is how fast an unreacted site is converted for good, if that were its only reaction. A product can fall back until its by-product leaves, or until a further step uses it up, which is assumed to take a second. Only the time that a site spends unreacted is counted, so a rate can exceed that step's. The rate includes the wait for a molecule, so it can't exceed the collisions, and methods that all reach that limit may still differ on the barrier. Tunnelling, other conformers and a weakly bound molecule's free gliding are left out, so the spread isn't the whole error. These are single steps on an ideal face, and not rates of growth."}, "known_errors": ["This method's transition states missed our check against measurements: r²SCAN+rVV10 put 18 of 19, mostly of small molecules on silicon and metals, lower against the gas than experiments do, and was off by 0.38 eV on average (76% of their mean size, or 3.7 decades in a rate at 250 °C), and rev-vdW-DF2 by 0.30 eV (59%). A second check judged r²SCAN+rVV10's mean errors by pass marks that we fixed beforehand. Its measurements are mostly of small molecules, and its desorptions mostly of weakly bound ones, near 200 K. The 55 free-energy barriers to desorption from metals were 22% off, mostly too high, which passes, but is no better than guessing one value for all (rev-vdW-DF2 was 30% off, mostly too low, and misses). Without Au and Ag r²SCAN+rVV10's error is 32%, which would miss. The 31 on bare oxides and graphite were 18% off, which passes (rev-vdW-DF2 was 29% off, and misses). The 20 prefactors of desorption were 1.5 decades off, mostly too high, which only just passes, but is no better than guessing one value for all. The 16 free-energy barriers to a first reaction on metals were 26% off, mostly too low, which misses (rev-vdW-DF2 was 26% off, mostly too low, and misses). The 14 free-energy barriers to a layer's decomposition on metals were 51% off, mostly too high, which misses, and is no better than guessing one value for all (rev-vdW-DF2 was 50% off, and misses). The worst was four times too high, in a perfect layer that left its fragments no free site, and 3 more layers gave no value. The 10 chances that a precursor reacts at a collision were 4.2 decades off, too high in 8, which misses, and is no better than guessing one value for all (rev-vdW-DF2 was 4.0 decades off, too high in 8, and misses). About half of those references are our estimates from the dose that saturates a face, whereas the calculation is for its best site. The 12 chances that H₂ or CH₄ reacts at a collision with a metal were 1.6 decades off, too high in 12, which passes (rev-vdW-DF2 was 1.0 decades off, too high in 10, and passes). The 43 full layers' densities were 27% off, which misses. On metals the outcome was right for 42 of 43 molecules that react on heating, and 18 of 27 that leave whole, which misses. Another 5 of its slowest cases hadn't ended. No rate was checked for a precursor of Mo, Ru or Hf, on a native oxide, or for any precursor on a layer.", "The layer is one packing in a small periodic cell, on an ideal slab, and a missing molecule repeats in every cell. A real layer has a range of gaps, and boundaries and dirt, and can spread aside to make room. A co-reactant can also change it, as by hydrolysing a silane's remaining ligands. So these numbers don't say whether a real film grows. No barrier in a layer has been checked against a measurement.", "Forty cases on layers were searched again, from another seed and with twice the effort. In r²SCAN+rVV10, 76 bound states moved by 0.06 eV on average (5% of the binding), and three were lower by 0.2 to 0.9 eV. 126 reactions' tops moved by 0.15 eV (13% of their mean distance from the gas's level): 12 were lower by 0.2 to 1.3 eV, and 14 higher by 0.2 to 1.0. So the fastest rate at 250 °C moved over a hundredfold on 17 of 75 faces. Both searches share their potentials and their rules for sites, and can miss the same path.", "Outside the rates, energies are electronic ones, extrapolated to no smearing, with no zero-point, thermal or entropy terms and no spin–orbit coupling. They hold for this slab and coverage, and the slab's size wasn't varied for this case.", "These are calculated steps on ideal slabs, and no forecast of whether or where a film grows, even where the methods agree. A rule that we built on such steps called 22 of 50 published cases of selective deposition rightly (44%), where always saying “no selectivity” gets 25."], "on_the_full_layer": {"the_layer_alone": {"room_above_the_roomiest_site_Å": 2.2, "work_function_eV": 3.71, "dipole_e_Å": 0.35}, "binding": {"value": {"quantity": "adsorption energy of the whole precursor, which is negative where it binds", "eV": {"r²SCAN+rVV10": -0.69, "optB88-vdW": -0.67, "rev-vdW-DF2": -0.48}, "agreement": "The slab's 3 methods with dispersion agree on the sign, and span 0.21 eV, or 30% of r²SCAN+rVV10's value."}, "held_by": "bonding of its Hf to an inhibitor's C", "shortest_distances_Å": {"its Hf to an inhibitor's C": 2.74}, "height_of_its_Hf_above_the_undisturbed_layer's_highest_heavy_atom_Å": 1.2, "bader_charge_of_the_bound_molecule_e": -0.09}, "reactions": [{"sort": "scission of its Hf–Cl bond", "equation": "HfCl₄ → HfCl₃* + Cl*"}, {"sort": "an attack at the N that anchors the inhibitor, with a ligand going to the face's Cu", "equation": "[C₆H₆N]* + HfCl₄ → Cl* + [C₆H₆N]HfCl₃*", "outcome": "DFT converged a saddle, which in the learned potential leads from the whole precursor to the products. The top of the way in is no saddle, but a structure with the precursor's bonds to the surface held as at the start of the learned potential's path, which was the highest point on its way in.", "values": [{"quantity": "energy of the saddle, from the layer and the gas apart", "eV": {"r²SCAN+rVV10": 0.11, "optB88-vdW": 0.03, "rev-vdW-DF2": 0.28}, "agreement": "The slab's 3 methods with dispersion agree on the sign, and span 0.25 eV, or 227% of r²SCAN+rVV10's value."}, {"quantity": "barrier, from the bound precursor to the saddle", "eV": {"r²SCAN+rVV10": 0.8, "optB88-vdW": 0.7, "rev-vdW-DF2": 0.76}, "agreement": "The slab's 3 methods with dispersion span 0.10 eV, or 13% of r²SCAN+rVV10's value."}, {"quantity": "reaction energy with all the products on the surface, from the layer and the gas apart", "eV": {"r²SCAN+rVV10": -0.38, "optB88-vdW": -0.67, "rev-vdW-DF2": -0.39}, "agreement": "The slab's 3 methods with dispersion agree on the sign, and span 0.29 eV, or 76% of r²SCAN+rVV10's value."}], "states": [{"state": "the top of the way in", "energy_eV": -0.12, "height_of_its_Hf_above_the_undisturbed_layer's_highest_heavy_atom_Å": -0.7}, {"state": "the reaction's top", "energy_eV": 0.11, "lengths_Å": {"Hf125–N73": 2.09, "Hf125–Cl126": 3.53, "Cl126–Cu61": 2.37, "N73–Cu61": 3.1}, "height_of_its_Hf_above_the_undisturbed_layer's_highest_heavy_atom_Å": -0.7, "bonded_neighbours_Å": {"Cu61": "Cl126 2.37, Cu53 2.49, Cu41 2.50, Cu50 2.50, Cu64 2.54, Cu70 2.55, Cu49 2.55, Cu52 2.56", "N73": "H80 1.02, C74 1.37, Hf125 2.09", "Hf125": "N73 2.09, Cl127 2.29, Cl129 2.32, Cl128 2.33, C74 2.60, C79 2.78", "Cl126": "Cu70 2.22, Cu61 2.37"}, "bader_charges_e": {"Cu61": 0.21, "N73": -1.31, "Hf125": 2.4, "Cl126": -0.61}, "work_function_eV": 4.44, "dipole_e_Å": -0.07}, {"state": "the products on the surface", "energy_eV": -0.38, "lengths_Å": {"Hf125–N73": 2.02, "Hf125–Cl126": 4.78, "Cl126–Cu61": 2.25, "N73–Cu61": 4.74}, "height_of_its_Hf_above_the_undisturbed_layer's_highest_heavy_atom_Å": 0.9, "bonded_neighbours_Å": {"Cu61": "Cl126 2.25, Cu41 2.48, Cu53 2.48, Cu52 2.49, Cu64 2.51, Cu50 2.52, Cu49 2.53, Cu70 2.58", "N73": "H80 1.02, C74 1.39, Hf125 2.02", "Hf125": "N73 2.02, Cl128 2.31, Cl127 2.32, Cl129 2.32", "Cl126": "Cu70 2.22, Cu61 2.25"}, "bader_charges_e": {"Cu61": 0.2, "N73": -1.33, "Hf125": 2.41, "Cl126": -0.56}, "work_function_eV": 4.44, "dipole_e_Å": -0.08}]}], "rates": {"celsius": [150, 250, 350], "gas_pressure_Pa": 10, "log10_collisions_with_a_site_per_second": [4.2, 4.1, 4.1], "the_whole_molecule": {"vibrations": "estimated", "entropy_of_adsorption_J_per_mol_K_at_250_C_and_1_bar": -180, "desorption": {"log10_prefactor_per_second_at_250_C": 17.3, "arrhenius_activation_energy_eV_at_250_C": {"r²SCAN+rVV10": 0.63, "optB88-vdW": 0.61}, "log10_rate_constant_per_second": {"r²SCAN+rVV10": [9.8, 11.3, 12.2], "rev-vdW-DF2": [12.3, "at once", "at once"], "optB88-vdW": [10.1, 11.5, 12.4], "spread": [2.5, null, null]}}, "log10_share_of_sites_taken_if_it_did_not_react": {"r²SCAN+rVV10": [-5.7, -7.1, -8.1], "rev-vdW-DF2": [-8.2, -9.2, -9.9], "optB88-vdW": [-5.9, -7.4, -8.3], "spread": [2.5, 2.1, 1.8]}}, "reactions": [{"equation": "HfCl₄ → HfCl₃* + Cl*"}, {"equation": "[C₆H₆N]* + HfCl₄ → Cl* + [C₆H₆N]HfCl₃*, where the inhibitor's group is in square brackets", "note": "By r²SCAN+rVV10 at 150 °C its product mostly falls back, so its rate rests on the assumed further step, and would be higher if that is quicker.", "vibrations": "estimated", "over_its_transition_state_from_the_bound_molecule": {"log10_prefactor_per_second_at_250_C": 13.1, "log10_rate_constant_per_second": {"r²SCAN+rVV10": [3.1, 5.0, 6.3], "rev-vdW-DF2": [3.6, 5.4, 6.6], "optB88-vdW": [4.3, 6.0, 7.1], "spread": [1.2, 1.0, 0.8]}}, "log10_rate_per_site_per_second_if_it_were_the_only_reaction": {"r²SCAN+rVV10": [-8.8, -9.5, -9.9], "rev-vdW-DF2": [-8.7, -9.4, -9.8], "optB88-vdW": [-5.3, -6.6, -7.5], "spread": [3.5, 2.9, 2.4]}}]}}, "on_the_layer_with_one_molecule_missing": {"the_layer_alone": {"room_above_the_roomiest_site_Å": 3.6, "work_function_eV": 3.67, "dipole_e_Å": 0.4}, "binding": {"value": {"quantity": "adsorption energy of the whole precursor, which is negative where it binds", "eV": {"r²SCAN+rVV10": -2.65, "optB88-vdW": -2.17, "rev-vdW-DF2": -2.05}, "agreement": "The slab's 3 methods with dispersion agree on the sign, and span 0.60 eV, or 23% of r²SCAN+rVV10's value."}, "held_by": "bonding of its Hf to an inhibitor's N, bonding of its Cl to the face's Cu, bonding of its Hf to the face's Cu and hydrogen bonding of its Cl to an inhibitor's H", "shortest_distances_Å": {"its Cl to the face's Cu": 2.28, "its Hf to an inhibitor's N": 2.17}, "height_of_its_Hf_above_the_undisturbed_layer's_highest_heavy_atom_Å": -2.9, "bader_charge_of_the_bound_molecule_e": -0.14}, "reactions": [{"sort": "scission of its Hf–Cl bond", "equation": "HfCl₄ → HfCl₃* + Cl*", "outcome": "Its products didn't keep their bonds as DFT relaxed them."}], "not_searched": ["No further reaction was searched, since in the learned potential the precursor reacts freely with the face itself."], "rates": {"celsius": [150, 250, 350], "gas_pressure_Pa": 10, "log10_collisions_with_a_site_per_second": [4.2, 4.1, 4.1], "the_whole_molecule": {"vibrations": "estimated", "entropy_of_adsorption_J_per_mol_K_at_250_C_and_1_bar": -180, "desorption": {"log10_prefactor_per_second_at_250_C": 17.3, "arrhenius_activation_energy_eV_at_250_C": {"r²SCAN+rVV10": 2.59, "rev-vdW-DF2": 1.99, "optB88-vdW": 2.11}, "log10_rate_constant_per_second": {"r²SCAN+rVV10": [-13.6, -7.7, -3.7], "rev-vdW-DF2": [-6.4, -1.8, 1.2], "optB88-vdW": [-7.8, -3.0, 0.2], "spread": [7.2, 5.9, 4.9]}}, "log10_share_of_sites_taken_if_it_did_not_react": {"r²SCAN+rVV10": [0.0, 0.0, 0.0], "rev-vdW-DF2": [0.0, 0.0, 0.0], "optB88-vdW": [0.0, 0.0, 0.0], "spread": [0.0, 0.0, 0.0]}}}, "notes_on_the_results": {"doubts": ["No reaction with lasting products was found, which doesn't show that there is none."]}}, "run_times": ["annealing of the layer with the learned potential PET-MAD and D3(BJ), 2 runs (111 to 124 atoms): 396 to 712 s each on 16 vCPUs (AMD EPYC).", "search for the precursor's poses on the layer with the learned potential PET-MAD and D3(BJ), 2 runs (116 to 129 atoms): 505 to 876 s each on 16 vCPUs (AMD EPYC, Intel Xeon).", "search for the precursor's reaction in the layer with the learned potential PET-MAD and D3(BJ), 3 runs (116 to 129 atoms): 3,665 to 5,119 s each on 16 vCPUs (AMD EPYC).", "r²SCAN+rVV10 relaxation of a molecule in the DFT code, with the learned potential PET-MAD choosing the steps (5 atoms): 25 s on 8 vCPUs (AMD EPYC).", "r²SCAN+rVV10 single point of a molecule in the DFT code, with a search for lower electronic states (5 atoms): 30 s on 8 vCPUs (AMD EPYC).", "r²SCAN+rVV10 relaxation, with the learned potential PET-MAD choosing the steps, 11 runs (111 to 129 atoms): 44 to 949 s each on 16 vCPUs (AMD EPYC, Intel Xeon).", "anneals by molecular dynamics, and relaxations with a learned potential, and not DFT, 6 runs (116 to 129 atoms): 146 to 184 s each on one shared H100.", "r²SCAN+rVV10 single point, with a search for lower electronic states, 9 runs (111 to 129 atoms): 578 to 2,029 s each on 16 vCPUs (AMD EPYC, Intel Xeon).", "r²SCAN+rVV10 search for a saddle in the DFT code, with the learned potential PET-MAD choosing the steps, 4 runs (129 atoms): 330 to 1,887 s each on 16 vCPUs (AMD EPYC, Intel Xeon).", "r²SCAN+rVV10 held relaxation, with the learned potential PET-MAD choosing the steps (129 atoms): 476 s on 16 vCPUs (AMD EPYC).", "rev-vdW-DF2 single point, with a search for lower electronic states, 9 runs (111 to 129 atoms): 343 to 656 s each on 16 vCPUs (AMD EPYC, Intel Xeon).", "optB88-vdW single point, with a search for lower electronic states, 9 runs (111 to 129 atoms): 301 to 1,191 s each on 16 vCPUs (AMD EPYC, Intel Xeon).", "rev-vdW-DF2 single point of a molecule in the DFT code, with a search for lower electronic states (5 atoms): 24 s on 8 vCPUs (AMD EPYC).", "optB88-vdW single point of a molecule in the DFT code, with a search for lower electronic states (5 atoms): 24 s on 8 vCPUs (AMD EPYC)."]}